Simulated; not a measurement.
{"formula": "Y4SbTe3", "space_group": "I4/mmm", "property": "plasma frequency and Fermi velocity", "method": {"name": "r²SCAN+rVV10", "program": "The DFT code and BoltzTraP2 26.3.1", "known_error": "In our tests on 28 metals, its plasma frequencies missed the measured ones by 13% in the median and were mostly too high, most of all in the magnets Fe and FeSn, at 1.7 and 2.6 times the measured."}, "notes": ["BoltzTraP2 interpolated the bands from 4641 irreducible k-points. The sums over the Fermi surface are at 300 K, without spin–orbit coupling. The plasma frequency is Drude's, unscreened. All electrons are taken to have one mean free path λ, which isn't calculated. Correlations that make electrons heavier are left out."], "values": {"plasma_frequency_eV": 4.72, "rms_fermi_velocity_1e5_m_per_s": 7.17, "resistivity_times_mean_free_path_1e-16_ohm_m2": 16.7, "lowest_plasma_frequency_eV": 3.73, "highest_plasma_frequency_eV": 5.14, "resistivity_times_mean_free_path_along_best_axis_1e-16_ohm_m2": 14.5, "resistivity_times_mean_free_path_along_worst_axis_1e-16_ohm_m2": 23.8}, "structure": {"cell": {"a": 6.146, "c": 12.316}, "sites": [["Y", "4c", 0, 0.5, 0], ["Y", "4e", 0, 0, 0.2438], ["Sb", "2a", 0, 0, 0], ["Te", "2b", 0, 0, 0.5], ["Te", "4d", 0, 0.5, 0.25]], "relaxed_in": "r²SCAN+rVV10", "starting_structure": "a calculated one from the Alexandria database"}, "ground_state": {"method": "r²SCAN+rVV10", "program": "dft", "energy_above_hull_meV_per_atom": 12, "magnetic_order": "none"}, "notes_on_the_results": {"notes": ["The plasma frequency is 5.14 eV in the ab plane and 3.73 along c, with a root mean square of 4.72. On their own k-mesh, these sums have 0.48 states per eV and atom at the Fermi level.", "The resistivity times λ is 14.5 × 10⁻¹⁶ Ω m² in the ab plane and 23.8 along c, with a harmonic mean of 16.7."]}, "run_times": {"this_property": ["r²SCAN+rVV10 single point with band energies (8 atoms, 200 k-points, bands at 46 k-points): 17 s on 4 vCPUs (AMD EPYC).", "r²SCAN+rVV10 single point with band energies, 10 runs (8 atoms, 200 k-points): from 8 s (bands at 100 k-points) to 45 s (bands at 1,547 k-points) on 16 vCPUs (AMD EPYC), summing to 4.2 min.", "BoltzTraP2, band interpolation and Boltzmann transport, 4 runs (8 atoms, 6 bands): from 8 s (288 irreducible k-points) to 26 s (1,590 irreducible k-points) on 4 vCPUs (AMD EPYC), summing to 52 s.", "BoltzTraP2, band interpolation and Boltzmann transport (8 atoms, 6 bands, 4,641 irreducible k-points): 2.3 min on 32 vCPUs (AMD EPYC).", "Together these used 2.4 vCPU-hours."]}}